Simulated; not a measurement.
{"material": "amorphous SiO₂/largely crystalline HfO₂ with an oxide layer of 50% Be and 50% Ti", "family": "dipole layers between amorphous silica and largely crystalline hafnia", "design": {"dopant": "Ti", "codopant": "Be", "share": 50}, "added_cations_1e14_per_cm2": {"Be": 3.63, "Ti": 3.63}, "method": "Learned potentials made this structure. NEP89 quenched the two films, and PET-MAD relaxed them, and then, with every mass set to 25 u, melted the middle of the stack at 5000 K, held it at 3200 K for 4.5 ps, cooled it to 1400 K in 9 ps and then to 100 K, and relaxed it. r²SCAN at 500 eV (PAW, Γ point, dipole correction) then relaxed it for up to 12 steps, towards 0.12 eV/Å. Atoms tagged 0 stayed where the potentials put them, and those tagged 2 moved as one body. The undoped stacks' and crystalline oxides' values were calculated beforehand in the DFT code, with the same PAW files. A threshold shift is the vacuum step of a blank, which is the same stack with a layer of HfO₂, less this stack's.", "check_against_measurements": "This method missed its check: for six elements, differences between mean shifts were 0.32 V off, where 0.25 was allowed and predicting no change gives 0.44. That supports a large change's direction, and not its size. The other quantities are unchecked. No measured shift was compared for Be. Measured with Ti alone, in other stacks: about +0.25 V for 1 nm of its oxide (Maeng et al., Applied Physics Letters 96, 082905, 2010).", "limits": "There is no silicon channel, gate metal or fixed charge, and the layer was put at the interface by hand. The potentials have no explicit long-range electrostatics. PET-MAD's energies favour large dipoles more than r²SCAN's do, so it probably exaggerates differences between layers. The slab's free faces can set its gap. The melt's height is fixed by an assumed volume for each oxide, which the added thickness mostly repeats.", "note": "This is one small glass. Its step scatters from glass to glass by 0.6 to 1.2 V, depending on the layer, so only the mean of many is a prediction. A state's shares are as the DFT code divides it among the atoms, and another division would give other shares.", "zero_of_the_shifts": "The blank only adds HfO₂ to HfO₂, which should shift nothing, yet its vacuum step lies 0.26 ± 0.05 V from that of the stack with no layer, for an unknown cause. So the zero of these shifts is unsure by about that much, and those from the blank were mostly more negative than the measured ones.", "threshold_shift_of_all_cells_V": {"mean": 0.081, "standard_error": 0.068, "cells": 128, "mean_from_the_stack_with_no_layer": 0.345}, "r2SCAN": {"vacuum_step_hafnia_less_silica_eV": -2.096, "slab_gap_eV": 3.233, "highest_filled_state_shares": {"Si": 0.03, "O": 0.95, "Hf": 0.01, "Ti": 0.01, "Be": 0.01}, "lowest_empty_state_shares": {"Si": 0.0, "O": 0.18, "Hf": 0.03, "Ti": 0.78, "Be": 0.01}, "threshold_shift_V": 0.849, "largest_force_left_eV_per_angstrom": 0.093, "dopants": {"Be": {"effective_coordination_number": 3.1, "oxygen_bond_angstrom": 1.586, "share_of_its_oxygens_on_Si": 0.38, "share_of_its_oxygens_on_Hf": 0.54}, "Ti": {"effective_coordination_number": 4.17, "oxygen_bond_angstrom": 1.868, "share_of_its_oxygens_on_Si": 0.33, "share_of_its_oxygens_on_Hf": 0.61}}, "Si_O_Si_bridges": 43, "oxygens_on_one_Si": 10, "O_O_bonds": 0}, "structure_from_the_learned_potentials": {"cell_angstrom": [10.5, 10.5, 28.0], "elements": "Si O O O O O O Si O Si O O Si O Si Si O O O O O O O Si O Si Si Si O Si O O Si O Si O O O Si Si O O O O O O Si Si O O O O O O Si Si O O O O O Si Si O O O O Si O Si O Si Hf O O Hf O O Hf Hf Hf O O Hf O O Hf O O O O O O Hf Hf O O Hf O O O O O O O O Hf O O Hf O O Hf Hf O O Hf O O O O O O Hf O Hf O O O Hf O O O Hf Hf Hf Hf O O O O O Hf Hf Ti O O O Be Ti O Ti O O O Be O O Be Be O Ti O O", "tags": "11101010101011101001100101010110001111101001011000011100110100110100000121111222111222112121221211121112111222122122121122212111121221212121222211111111111111111111", "positions_angstrom": [[8.624, 3.758, 11.576], [3.416, 9.566, 10.909], [3.661, 7.406, 15.304], [4.388, 4.452, 6.001], [5.991, 8.856, 14.707], [7.135, 4.186, 5.934], [0.98, 2.917, 9.317], [8.097, 5.47, 6.31], [8.01, 4.839, 12.649], [2.338, 1.19, 5.746], [6.393, 1.002, 9.753], [5.652, 2.505, 7.379], [5.651, 7.349, 9.56], [6.973, 6.443, 9.863], [9.38, 8.574, 13.724], [0.326, 8.301, 8.371], [8.355, 10.073, 10.789], [5.387, 7.601, 7.979], [7.51, 8.94, 6.912], [5.891, 10.163, 12.041], [1.96, 2.87, 11.699], [2.685, 3.723, 7.714], [7.8, 0.941, 7.503], [1.127, 3.826, 10.682], [9.202, 10.196, 5.357], [3.44, 2.379, 11.189], [0.176, 9.542, 5.688], [4.382, 8.837, 14.9], [9.549, 5.746, 5.609], [4.209, 10.185, 12.18], [9.43, 8.081, 12.163], [5.148, 8.707, 5.717], [6.307, 1.23, 8.15], [0.181, 9.492, 7.303], [1.99, 8.814, 10.724], [4.57, 3.484, 11.372], [9.641, 8.256, 9.463], [4.359, 6.73, 10.346], [7.364, 5.085, 9.072], [5.132, 10.328, 5.974], [2.87, 4.462, 15.409], [1.743, 5.409, 5.774], [5.978, 4.854, 8.215], [2.154, 7.454, 11.598], [0.517, 6.892, 7.58], [3.338, 1.894, 9.606], [3.128, 6.173, 11.303], [0.481, 6.482, 6.006], [0.49, 7.967, 5.221], [2.345, 2.781, 5.288], [3.814, 0.568, 5.428], [6.13, 8.821, 10.005], [1.747, 8.503, 9.153], [10.177, 4.205, 11.255], [2.765, 4.144, 6.143], [6.256, 7.944, 6.648], [8.54, 2.241, 12.127], [8.575, 10.132, 13.495], [8.501, 5.274, 7.885], [3.725, 1.186, 12.225], [6.557, 0.323, 5.311], [7.849, 10.387, 6.242], [6.749, 10.154, 10.61], [0.63, 9.675, 11.118], [1.267, 0.123, 5.116], [2.132, 5.126, 10.524], [5.297, 0.058, 7.599], [2.272, 2.344, 8.459], [1.971, 1.234, 7.329], [5.749, 4.013, 6.825], [7.004, 6.656, 6.03], [9.617, 9.042, 10.888], [9.977, 2.261, 22.449], [4.629, 0.409, 18.594], [7.142, 4.059, 19.199], [0.556, 5.829, 18.834], [9.806, 0.508, 19.108], [3.579, 4.01, 22.875], [2.137, 7.509, 21.354], [4.728, 5.758, 22.441], [3.151, 4.106, 17.435], [7.471, 9.021, 17.558], [4.678, 7.634, 18.476], [9.975, 5.761, 22.457], [5.977, 5.759, 20.856], [6.019, 0.508, 22.823], [0.455, 2.274, 18.81], [1.882, 4.046, 19.24], [8.828, 7.512, 22.884], [1.434, 0.676, 15.739], [8.831, 0.517, 22.883], [1.865, 0.608, 19.037], [8.828, 4.009, 22.879], [4.726, 9.256, 22.447], [0.411, 9.265, 18.698], [0.727, 9.254, 20.872], [9.654, 2.064, 17.106], [8.482, 4.036, 17.18], [6.011, 6.19, 14.323], [0.77, 4.012, 22.822], [7.085, 7.424, 19.312], [7.691, 5.948, 17.426], [9.771, 7.454, 18.51], [3.255, 9.257, 21.06], [4.11, 9.699, 16.252], [5.683, 1.228, 14.014], [3.066, 7.557, 17.344], [8.506, 2.262, 21.06], [0.771, 0.511, 22.822], [7.392, 7.511, 21.35], [9.884, 4.152, 18.723], [3.579, 7.509, 22.874], [9.978, 9.26, 22.459], [5.993, 5.684, 18.639], [8.506, 9.263, 21.072], [3.251, 5.759, 21.058], [8.391, 0.389, 17.485], [0.734, 2.26, 20.866], [4.611, 3.986, 18.897], [7.102, 0.551, 19.195], [0.725, 5.764, 20.87], [3.258, 2.258, 21.065], [6.02, 4.016, 22.822], [5.67, 2.235, 18.766], [3.58, 0.507, 22.878], [5.902, 9.267, 18.786], [10.015, 1.857, 14.266], [1.922, 9.176, 17.319], [7.46, 4.071, 15.352], [7.393, 0.512, 21.355], [1.826, 7.551, 19.244], [8.504, 5.762, 21.069], [6.019, 7.505, 22.818], [6.008, 2.57, 15.401], [7.39, 4.012, 21.35], [2.889, 0.618, 17.168], [4.726, 2.259, 22.454], [9.97, 9.778, 16.903], [5.98, 2.265, 20.871], [8.56, 7.35, 14.422], [0.769, 7.511, 22.832], [5.98, 9.255, 20.865], [2.141, 4.009, 21.349], [2.142, 0.508, 21.351], [7.652, 5.698, 14.224], [5.026, 3.845, 14.133], [4.42, 2.326, 16.806], [4.736, 5.458, 16.844], [0.473, 9.913, 15.645], [6.818, 10.362, 14.188], [7.407, 0.722, 15.687], [0.326, 2.508, 15.638], [3.769, 9.385, 13.511], [1.971, 5.869, 17.377], [7.047, 2.458, 17.321], [8.161, 7.464, 18.068], [7.827, 3.961, 10.135], [10.133, 4.19, 15.947], [4.595, 4.223, 12.662], [9.137, 1.303, 13.152], [3.745, 5.583, 12.728], [4.222, 5.47, 14.854], [1.791, 2.54, 17.235], [0.217, 8.984, 14.472]]}, "structure_after_r2SCAN": {"cell_angstrom": [10.5, 10.5, 28.0], "elements": "Si O O O O O O Si O Si O O Si O Si Si O O O O O O O Si O Si Si Si O Si O O Si O Si O O O Si Si O O O O O O Si Si O O O O O O Si Si O O O O O Si Si O O O O Si O Si O Si Hf O O Hf O O Hf Hf Hf O O Hf O O Hf O O O O O O Hf Hf O O Hf O O O O O O O O Hf O O Hf O O Hf Hf O O Hf O O O O O O Hf O Hf O O O Hf O O O Hf Hf Hf Hf O O O O O Hf Hf Ti O O O Be Ti O Ti O O O Be O O Be Be O Ti O O", "tags": "11101010101011101001100101010110001111101001011000011100110100110100000121111222111222112121221211121112111222122122121122212111121221212121222211111111111111111111", "positions_angstrom": [[8.611, 3.899, 11.56], [3.429, 9.71, 10.858], [3.712, 7.736, 15.263], [4.388, 4.452, 6.001], [6.023, 9.23, 14.727], [7.135, 4.186, 5.934], [0.979, 2.935, 9.31], [8.097, 5.47, 6.31], [8.078, 5.084, 12.567], [2.338, 1.19, 5.746], [6.371, 1.051, 9.751], [5.652, 2.505, 7.379], [5.645, 7.404, 9.557], [6.957, 6.485, 9.85], [9.416, 8.872, 13.714], [0.326, 8.301, 8.371], [8.367, 10.166, 10.734], [5.387, 7.601, 7.979], [7.51, 8.94, 6.912], [5.908, 10.301, 12.028], [2.009, 3.033, 11.655], [2.685, 3.723, 7.714], [7.8, 0.941, 7.503], [1.121, 3.918, 10.624], [9.202, 10.196, 5.357], [3.484, 2.549, 11.132], [0.176, 9.542, 5.688], [4.412, 9.168, 14.864], [9.549, 5.746, 5.609], [4.221, 10.357, 12.11], [9.505, 8.301, 12.184], [5.148, 8.707, 5.717], [6.307, 1.23, 8.15], [0.181, 9.492, 7.303], [2.001, 8.963, 10.653], [4.581, 3.685, 11.306], [9.667, 8.283, 9.491], [4.316, 6.836, 10.3], [7.351, 5.126, 9.059], [5.132, 10.328, 5.974], [2.861, 4.865, 15.286], [1.743, 5.409, 5.774], [5.978, 4.854, 8.215], [2.114, 7.617, 11.55], [0.517, 6.892, 7.58], [3.371, 1.965, 9.591], [3.052, 6.321, 11.222], [0.481, 6.482, 6.006], [0.49, 7.967, 5.221], [2.345, 2.781, 5.288], [3.814, 0.568, 5.428], [6.135, 8.867, 10.031], [1.766, 8.558, 9.109], [10.176, 4.253, 11.227], [2.765, 4.144, 6.143], [6.256, 7.944, 6.648], [8.432, 2.417, 12.175], [8.616, 10.41, 13.451], [8.501, 5.274, 7.885], [3.783, 1.364, 12.162], [6.557, 0.323, 5.311], [7.849, 10.387, 6.242], [6.759, 10.215, 10.595], [0.651, 9.856, 11.003], [1.267, 0.123, 5.116], [2.059, 5.269, 10.449], [5.297, 0.058, 7.599], [2.272, 2.344, 8.459], [1.971, 1.234, 7.329], [5.749, 4.013, 6.825], [7.004, 6.656, 6.03], [9.655, 9.176, 10.85], [9.927, 2.758, 22.31], [4.598, 0.86, 18.482], [7.107, 4.518, 19.057], [0.54, 6.314, 18.689], [9.763, 0.998, 18.994], [3.53, 4.507, 22.736], [2.087, 8.005, 21.215], [4.678, 6.255, 22.303], [3.142, 4.574, 17.304], [7.464, 9.507, 17.428], [4.664, 8.061, 18.338], [9.926, 6.257, 22.318], [5.927, 6.256, 20.718], [5.969, 1.005, 22.684], [0.432, 2.763, 18.672], [1.848, 4.536, 19.104], [8.778, 8.008, 22.745], [1.468, 1.106, 15.615], [8.781, 1.014, 22.744], [1.831, 1.11, 18.911], [8.779, 4.506, 22.74], [4.676, 9.753, 22.308], [0.352, 9.757, 18.574], [0.677, 9.75, 20.733], [9.659, 2.54, 16.982], [8.47, 4.492, 17.019], [5.983, 6.546, 14.018], [0.72, 4.509, 22.683], [7.066, 7.911, 19.168], [7.695, 6.411, 17.307], [9.745, 7.94, 18.38], [3.205, 9.754, 20.921], [4.078, 10.031, 16.208], [5.621, 1.522, 13.953], [3.025, 8.074, 17.249], [8.457, 2.758, 20.921], [0.721, 1.007, 22.683], [7.343, 8.007, 21.211], [9.868, 4.652, 18.56], [3.529, 8.005, 22.735], [9.928, 9.757, 22.32], [5.981, 6.148, 18.48], [8.456, 9.759, 20.934], [3.201, 6.256, 20.919], [8.366, 0.883, 17.357], [0.684, 2.756, 20.727], [4.575, 4.443, 18.785], [7.064, 1.025, 19.063], [0.675, 6.26, 20.731], [3.208, 2.754, 20.926], [5.97, 4.512, 22.683], [5.645, 2.706, 18.633], [3.53, 1.003, 22.739], [5.878, 9.731, 18.642], [10.037, 2.189, 14.194], [1.878, 9.671, 17.235], [7.425, 4.499, 15.229], [7.344, 1.008, 21.216], [1.797, 8.031, 19.113], [8.455, 6.258, 20.93], [5.969, 8.002, 22.679], [6.021, 2.92, 15.284], [7.34, 4.509, 21.211], [2.88, 1.082, 17.057], [4.676, 2.756, 22.315], [9.958, 10.286, 16.773], [5.93, 2.762, 20.733], [8.558, 7.673, 14.413], [0.72, 8.008, 22.693], [5.93, 9.752, 20.726], [2.092, 4.505, 21.21], [2.093, 1.004, 21.212], [7.636, 6.047, 14.052], [5.019, 4.151, 14.045], [4.428, 2.736, 16.691], [4.826, 5.784, 16.671], [0.49, 10.354, 15.537], [6.818, 10.71, 14.08], [7.466, 1.19, 15.512], [0.352, 2.96, 15.504], [3.772, 9.621, 13.468], [1.992, 6.345, 17.252], [7.056, 2.885, 17.201], [8.143, 7.933, 17.932], [7.809, 4.02, 10.133], [10.119, 4.621, 15.774], [4.548, 4.453, 12.584], [9.14, 1.521, 13.158], [3.666, 5.77, 12.652], [4.243, 5.825, 14.722], [1.788, 3.006, 17.108], [0.254, 9.317, 14.446]]}, "run_times": ["melt and quench of 2 cells with the learned potential PET-MAD, 64 runs (164 atoms): 2,217 to 6,527 s each on 4 vCPUs (AMD EPYC, Intel Xeon).", "r²SCAN relaxation, 128 runs (164 atoms): 104 to 839 s each on 16 vCPUs (AMD EPYC, Intel Xeon).", "HSE06 single point, 4 runs (164 atoms): 380 to 562 s each on 16 vCPUs (AMD EPYC)."]}